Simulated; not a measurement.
{"formula": "CuGaSe2", "space_group": "I-42d", "property": "the elastic constants, and the bulk, shear and Young's moduli", "method": {"name": "small strains, starting from the crystal as relaxed in PBE", "program": "our DFT code", "run_in": "PBE", "as_run": ["Our DFT code strained the relaxed crystal, in PBE."], "in_general": "The cell is strained slightly along each independent direction, its atoms are relaxed, and the elastic constants are read from the stresses, in the ground state's own method and magnetic order. The moduli are Hill's means for a dense polycrystal at 0 K. They say how a perfect crystal gives at first, and nothing of when it yields or breaks. Our DFT code, VASP or ABINIT gives the forces and stresses, and our own scripts fit the constants to them. Outside our DFT code they also relax the atoms, and they correct VASP's stress for its cutoff."}, "notes": ["Our DFT code strained the relaxed crystal, in PBE."], "structure": {"cell": {"a": 5.672, "c": 11.26}, "sites": [["Cu", "4a", 0, 0, 0], ["Ga", "4b", 0, 0, 0.5], ["Se", "8d", 0.2438, 0.25, 0.125]], "relaxed_in": "PBE", "starting_structure": "a measured one from the Crystallography Open Database"}, "values": {"bulk_modulus_in_GPa": 60, "shear_modulus_in_GPa": 29, "Young's_modulus_in_GPa": 74}, "notes_on_the_results": {"notes": ["Elastic constants in GPa (atoms relaxed under strains of about 2%, x along a and y in the plane of a and b): C₁₁ = 84.4, C₁₂ = 48.0, C₁₃ = 48.1, C₃₃ = 84.1, C₄₄ = 39.1, C₆₆ = 39.6.", "A polycrystal, by Hill's mean: bulk modulus 60.1 GPa, shear modulus 28.8 GPa, Young's modulus 74.5 GPa, Poisson's ratio 0.29."]}, "run_times": {"this_calculation": ["Our DFT code, PBE relaxation in a fixed cell for the elastic constants, 4 runs (8 atoms, 12×12×12 k-mesh): from 1.9 min (5 steps) to 5.2 min (6 steps) on 16 vCPUs, summing to 11 min."]}}